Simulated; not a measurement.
{"material": "amorphous SiO₂/largely crystalline HfO₂ with an oxide layer of 50% Ga and 50% In", "family": "dipole layers between amorphous silica and largely crystalline hafnia", "design": {"dopant": "Ga", "codopant": "In", "share": 50}, "added_cations_1e14_per_cm2": {"Ga": 3.63, "In": 3.63}, "method": "Learned potentials made this structure. NEP89 quenched the two films, and PET-MAD relaxed them, and then, with every mass set to 25 u, melted the middle of the stack at 5000 K, held it at 3200 K for 4.5 ps, cooled it to 1400 K in 9 ps and then to 100 K, and relaxed it. r²SCAN at 500 eV (PAW, Γ point, dipole correction) then relaxed it for up to 12 steps, towards 0.12 eV/Å. Atoms tagged 0 stayed where the potentials put them, and those tagged 2 moved as one body. The undoped stacks' and crystalline oxides' values were calculated beforehand in the DFT code, with the same PAW files. A threshold shift is the vacuum step of a blank, which is the same stack with a layer of HfO₂, less this stack's.", "check_against_measurements": "This method missed its check: for six elements, differences between mean shifts were 0.32 V off, where 0.25 was allowed and predicting no change gives 0.44. That supports a large change's direction, and not its size. The other quantities are unchecked. No measured shift was compared for Ga. No measured shift was compared for In.", "limits": "There is no silicon channel, gate metal or fixed charge, and the layer was put at the interface by hand. The potentials have no explicit long-range electrostatics. PET-MAD's energies favour large dipoles more than r²SCAN's do, so it probably exaggerates differences between layers. The slab's free faces can set its gap. The melt's height is fixed by an assumed volume for each oxide, which the added thickness mostly repeats.", "note": "This is one small glass. Its step scatters from glass to glass by 0.6 to 1.2 V, depending on the layer, so only the mean of many is a prediction. A state's shares are as the DFT code divides it among the atoms, and another division would give other shares.", "zero_of_the_shifts": "The blank only adds HfO₂ to HfO₂, which should shift nothing, yet its vacuum step lies 0.26 ± 0.05 V from that of the stack with no layer, for an unknown cause. So the zero of these shifts is unsure by about that much, and those from the blank were mostly more negative than the measured ones. This layer's mean shift is negative from the blank and positive from the stack with no layer, so the calculation doesn't show which way it moves a threshold.", "threshold_shift_of_all_cells_V": {"mean": -0.091, "standard_error": 0.069, "cells": 128, "mean_from_the_stack_with_no_layer": 0.173}, "r2SCAN": {"vacuum_step_hafnia_less_silica_eV": -1.016, "slab_gap_eV": 3.087, "highest_filled_state_shares": {"O": 0.93, "Si": 0.0, "Hf": 0.05, "Ga": 0.01, "In": 0.0}, "lowest_empty_state_shares": {"O": 0.54, "Si": 0.05, "Hf": 0.01, "Ga": 0.05, "In": 0.34}, "threshold_shift_V": -0.528, "largest_force_left_eV_per_angstrom": 0.206, "dopants": {"Ga": {"effective_coordination_number": 4.03, "oxygen_bond_angstrom": 1.854, "share_of_its_oxygens_on_Si": 0.56, "share_of_its_oxygens_on_Hf": 0.56}, "In": {"effective_coordination_number": 4.65, "oxygen_bond_angstrom": 2.104, "share_of_its_oxygens_on_Si": 0.45, "share_of_its_oxygens_on_Hf": 0.7}}, "Si_O_Si_bridges": 37, "oxygens_on_one_Si": 22, "O_O_bonds": 0}, "structure_from_the_learned_potentials": {"cell_angstrom": [10.5, 10.5, 29.0], "elements": "O Si Si Si O O O Si O O O O O O O Si O O Si Si O O Si O O Si O O Si O Si O Si O Si O O O Si O O O O O Si Si O O O Si O O O O Si O O Si O O O O O Si O Si O Si Si Si O O O O O Hf O Hf O O Hf Hf Hf Hf Hf O O O Hf O O O O Hf O Hf O O O O O O O O O O O O O Hf O Hf Hf O Hf Hf O O O O Hf Hf O O O Hf O O Hf O Hf Hf Hf O O O Hf O O O O Hf O O O O O Ga O O O O O Ga In In O O O In In Ga Ga O", "tags": "11101010011010101100010010001110100001111110111101101010100001010011101011112111111121212122222122121222122212212221111121112221112222112212212111111111111111111111", "positions_angstrom": [[2.502, 8.247, 15.41], [7.881, 9.276, 10.181], [4.146, 8.326, 15.286], [6.634, 8.382, 7.535], [10.348, 2.334, 14.634], [3.826, 2.789, 8.85], [7.382, 8.167, 13.447], [9.465, 2.589, 8.303], [0.504, 2.255, 7.839], [8.37, 4.059, 15.029], [2.511, 5.013, 10.112], [0.215, 10.23, 7.796], [4.803, 4.147, 10.894], [9.564, 5.928, 6.116], [8.647, 10.366, 14.019], [0.152, 10.073, 6.161], [9.754, 4.111, 12.675], [5.251, 1.721, 15.524], [8.408, 1.641, 5.866], [4.251, 2.934, 7.31], [5.741, 6.997, 7.537], [6.052, 10.421, 13.721], [5.97, 5.375, 7.458], [7.142, 5.053, 6.394], [8.737, 7.91, 10.469], [5.689, 0.572, 6.128], [8.088, 7.968, 6.992], [10.138, 7.206, 8.426], [9.983, 0.746, 10.856], [1.876, 5.71, 12.635], [6.189, 4.898, 10.534], [8.391, 1.663, 7.501], [3.182, 1.327, 12.147], [6.766, 9.087, 8.977], [2.854, 0.858, 6.174], [1.548, 0.157, 5.502], [4.211, 0.313, 5.458], [0.99, 0.745, 10.021], [9.959, 6.979, 9.983], [0.642, 5.052, 15.958], [6.031, 6.427, 11.133], [9.513, 1.562, 12.202], [9.904, 5.449, 10.293], [4.683, 4.481, 7.011], [1.486, 9.092, 16.398], [5.634, 1.447, 13.963], [7.367, 4.088, 11.233], [9.484, 2.451, 9.93], [3.076, 2.492, 6.249], [6.178, 6.142, 16.199], [3.528, 10.482, 11.284], [6.43, 4.784, 8.894], [0.975, 7.359, 10.639], [9.149, 4.119, 7.906], [8.293, 7.489, 14.628], [2.651, 0.53, 7.784], [4.483, 8.043, 13.716], [9.586, 7.378, 6.892], [9.504, 0.503, 5.468], [8.792, 3.213, 5.467], [6.974, 1.133, 5.277], [2.716, 2.586, 11.206], [6.045, 9.573, 6.622], [3.441, 3.631, 10.22], [5.433, 1.809, 7.165], [8.686, 4.574, 6.412], [8.941, 10.465, 9.876], [7.402, 9.744, 13.169], [2.152, 6.218, 11.163], [1.196, 0.878, 8.418], [4.484, 1.862, 12.938], [10.424, 8.464, 5.995], [5.638, 4.645, 16.24], [1.382, 2.722, 20.079], [1.376, 10.246, 19.908], [6.815, 3.038, 16.103], [10.132, 1.115, 21.907], [2.942, 8.945, 19.537], [4.962, 7.751, 20.046], [4.984, 2.316, 20.17], [8.596, 10.254, 16.603], [6.699, 3.34, 19.501], [9.871, 3.693, 19.629], [6.72, 9.229, 19.561], [6.632, 4.894, 23.296], [8.458, 2.364, 20.062], [4.883, 8.846, 23.66], [3.291, 1.948, 18.056], [4.883, 7.478, 22.19], [0.112, 2.744, 17.95], [3.127, 3.643, 21.71], [6.632, 6.361, 21.901], [10.135, 3.643, 21.713], [10.131, 4.892, 23.299], [3.13, 1.114, 21.905], [10.082, 9.165, 19.65], [4.879, 3.596, 23.661], [1.384, 8.842, 23.662], [2.354, 10.003, 17.463], [10.131, 6.362, 21.906], [5.1, 4.606, 19.323], [1.384, 3.596, 23.673], [1.381, 0.785, 23.722], [8.382, 0.789, 23.721], [7.254, 6.315, 15.052], [8.378, 6.04, 23.72], [6.639, 3.641, 21.713], [4.883, 0.787, 23.714], [10.144, 5.56, 18.573], [4.882, 2.228, 22.189], [6.639, 8.891, 21.707], [0.151, 0.536, 13.776], [1.381, 7.477, 22.187], [1.38, 6.039, 23.72], [8.382, 7.479, 22.188], [9.772, 3.437, 16.304], [6.902, 10.051, 17.68], [9.696, 7.076, 14.007], [6.938, 2.418, 13.866], [8.367, 7.72, 19.604], [10.132, 10.139, 23.293], [4.821, 0.633, 17.403], [1.238, 7.719, 20.041], [4.714, 10.08, 19.133], [3.133, 6.363, 21.905], [6.634, 10.142, 23.292], [10.134, 8.892, 21.706], [8.349, 10.126, 20.096], [3.348, 3.372, 19.522], [2.62, 4.934, 18.459], [1.381, 2.23, 22.196], [8.384, 2.232, 22.194], [3.131, 10.139, 23.292], [8.387, 3.597, 23.671], [8.43, 8.401, 15.938], [6.704, 6.581, 17.714], [3.131, 4.891, 23.297], [6.635, 1.113, 21.902], [2.965, 7.5, 18.099], [4.883, 6.039, 23.723], [8.385, 8.846, 23.663], [1.284, 6.183, 17.652], [3.131, 8.891, 21.705], [8.112, 4.873, 20.005], [7.191, 9.792, 11.547], [8.426, 1.697, 16.253], [3.306, 7.425, 11.223], [8.73, 2.88, 13.576], [0.114, 9.954, 11.884], [8.142, 3.968, 17.639], [4.82, 7.052, 16.098], [0.561, 8.016, 17.196], [0.514, 10.036, 15.482], [4.91, 7.292, 12.194], [1.322, 1.154, 18.391], [0.3, 5.428, 13.884], [6.137, 2.189, 17.859], [2.005, 0.926, 13.175], [9.985, 10.37, 17.994], [1.956, 9.252, 11.226], [4.57, 6.347, 18.541], [9.137, 4.008, 10.968], [8.267, 6.088, 18.681], [4.625, 9.677, 15.983]]}, "structure_after_r2SCAN": {"cell_angstrom": [10.5, 10.5, 29.0], "elements": "O Si Si Si O O O Si O O O O O O O Si O O Si Si O O Si O O Si O O Si O Si O Si O Si O O O Si O O O O O Si Si O O O Si O O O O Si O O Si O O O O O Si O Si O Si Si Si O O O O O Hf O Hf O O Hf Hf Hf Hf Hf O O O Hf O O O O Hf O Hf O O O O O O O O O O O O O Hf O Hf Hf O Hf Hf O O O O Hf Hf O O O Hf O O Hf O Hf Hf Hf O O O Hf O O O O Hf O O O O O Ga O O O O O Ga In In O O O In In Ga Ga O", "tags": "11101010011010101100010010001110100001111110111101101010100001010011101011112111111121212122222122121222122212212221111121112221112222112212212111111111111111111111", "positions_angstrom": [[2.527, 7.499, 15.253], [7.862, 9.12, 10.194], [4.127, 7.859, 15.111], [6.634, 8.382, 7.535], [10.364, 1.769, 14.707], [3.826, 2.789, 8.85], [7.419, 7.663, 13.437], [9.465, 2.589, 8.303], [0.504, 2.255, 7.839], [8.416, 3.476, 15.179], [2.35, 4.729, 10.118], [0.215, 10.23, 7.796], [4.734, 4.183, 10.897], [9.564, 5.928, 6.116], [8.82, 9.847, 13.831], [0.152, 10.073, 6.161], [9.681, 3.795, 12.76], [5.19, 1.276, 15.444], [8.408, 1.641, 5.866], [4.251, 2.934, 7.31], [5.741, 6.997, 7.537], [6.214, 9.953, 13.886], [5.97, 5.375, 7.458], [7.142, 5.053, 6.394], [8.686, 7.735, 10.429], [5.689, 0.572, 6.128], [8.088, 7.968, 6.992], [10.138, 7.206, 8.426], [10.084, 0.427, 10.907], [1.855, 5.457, 12.637], [6.19, 4.803, 10.517], [8.391, 1.663, 7.501], [3.255, 0.976, 12.048], [6.766, 9.087, 8.977], [2.854, 0.858, 6.174], [1.548, 0.157, 5.502], [4.211, 0.313, 5.458], [0.985, 0.684, 10.016], [9.914, 6.812, 9.958], [0.748, 4.324, 15.929], [6.127, 6.345, 11.061], [9.665, 1.25, 12.228], [9.787, 5.298, 10.308], [4.683, 4.481, 7.011], [1.464, 8.212, 16.278], [5.692, 0.966, 13.937], [7.29, 3.918, 11.232], [9.418, 2.406, 9.905], [3.076, 2.492, 6.249], [6.26, 5.766, 16.233], [3.541, 10.219, 11.04], [6.43, 4.784, 8.894], [0.937, 7.109, 10.623], [9.149, 4.119, 7.906], [8.355, 7.011, 14.616], [2.651, 0.53, 7.784], [4.416, 7.856, 13.517], [9.586, 7.378, 6.892], [9.504, 0.503, 5.468], [8.792, 3.213, 5.467], [6.974, 1.133, 5.277], [2.856, 2.353, 11.249], [6.045, 9.573, 6.622], [3.428, 3.487, 10.264], [5.433, 1.809, 7.165], [8.686, 4.574, 6.412], [8.938, 10.303, 9.948], [7.475, 9.258, 13.172], [2.068, 5.95, 11.155], [1.196, 0.878, 8.418], [4.626, 1.334, 12.814], [10.424, 8.464, 5.995], [5.625, 4.276, 16.457], [1.336, 1.511, 19.971], [1.346, 8.996, 19.874], [6.756, 2.493, 16.069], [10.098, -0.209, 21.788], [3.006, 7.837, 19.391], [4.875, 6.542, 19.933], [4.946, 1.108, 20.015], [8.464, 9.708, 16.798], [6.678, 2.294, 19.491], [9.857, 2.489, 19.575], [6.622, 7.88, 19.364], [6.598, 3.57, 23.176], [8.409, 1.166, 19.89], [4.849, 7.522, 23.541], [3.198, 0.941, 17.98], [4.849, 6.154, 22.07], [-0.031, 1.619, 17.811], [3.094, 2.32, 21.59], [6.598, 5.038, 21.782], [10.101, 2.32, 21.594], [10.097, 3.569, 23.179], [3.096, -0.209, 21.785], [10.024, 8.014, 19.568], [4.845, 2.273, 23.541], [1.35, 7.519, 23.542], [2.316, 8.923, 17.494], [10.097, 5.039, 21.786], [5.07, 3.552, 19.489], [1.35, 2.272, 23.553], [1.347, -0.538, 23.603], [8.348, -0.535, 23.602], [7.437, 5.778, 15.17], [8.344, 4.717, 23.6], [6.605, 2.318, 21.593], [4.849, -0.537, 23.595], [10.122, 4.25, 18.334], [4.848, 0.904, 22.07], [6.605, 7.567, 21.587], [0.254, 0.027, 13.811], [1.347, 6.154, 22.068], [1.347, 4.715, 23.6], [8.348, 6.156, 22.068], [9.853, 2.882, 16.398], [6.768, 9.267, 17.738], [9.788, 6.642, 14.056], [6.975, 1.984, 13.84], [8.461, 6.439, 19.67], [10.098, 8.816, 23.174], [4.855, -0.177, 17.462], [1.134, 6.368, 19.728], [4.666, 8.943, 19.03], [3.1, 5.04, 21.786], [6.6, 8.819, 23.172], [10.1, 7.568, 21.586], [8.235, 8.83, 19.934], [3.321, 2.286, 19.48], [2.612, 3.895, 18.46], [1.347, 0.906, 22.077], [8.35, 0.908, 22.075], [3.097, 8.815, 23.172], [8.353, 2.274, 23.552], [8.411, 8.009, 15.87], [6.716, 6.136, 17.814], [3.097, 3.568, 23.177], [6.602, -0.21, 21.783], [3.078, 6.443, 17.905], [4.85, 4.716, 23.603], [8.351, 7.522, 23.544], [1.296, 5.351, 17.846], [3.097, 7.567, 21.585], [8.201, 3.713, 20.108], [7.131, 9.452, 11.59], [8.251, 1.072, 16.223], [3.279, 7.106, 11.116], [8.806, 2.411, 13.617], [0.211, 9.598, 11.795], [7.906, 3.27, 17.702], [5.022, 6.692, 15.809], [0.56, 7.06, 17.01], [0.671, 9.38, 15.439], [4.889, 7.071, 12.046], [1.264, 0.047, 18.348], [0.396, 4.98, 13.967], [6.06, 1.457, 17.738], [2.086, 0.512, 13.074], [9.947, 9.409, 18.04], [2.039, 8.935, 11.138], [4.554, 5.106, 18.349], [9.074, 3.836, 11.035], [8.249, 4.893, 18.689], [4.463, 9.231, 15.852]]}, "run_times": ["melt and quench of 2 cells with the learned potential PET-MAD, 64 runs (164 atoms): 2,065 to 4,685 s each on 4 vCPUs (AMD EPYC, Intel Xeon).", "r²SCAN relaxation, 128 runs (164 atoms): 97 to 764 s each on 16 vCPUs (AMD EPYC, Intel Xeon).", "HSE06 single point, 4 runs (164 atoms): 404 to 773 s each on 16 vCPUs (AMD EPYC, Intel Xeon)."]}